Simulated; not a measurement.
{"formula": "C14H10CuI2O5", "space_group": "P-1", "property": "electric field gradients and quadrupole couplings", "method": {"name": "r²SCAN+rVV10", "program": "dft", "known_error": "In our tests on 74 crystals, none a known magnet or with a U, 83 quadrupole couplings lay typically 10% from the measured ones, but small ones can be far off, and in four salts with nearly degenerate d orbitals Fe's Mössbauer splittings were mostly 1.6 to 3 times too large."}, "notes": ["The gradients are for atoms at rest. Vzz is the tensor's principal value of largest size. A coupling is the size of eQVzz/h, for the isotope's tabulated quadrupole moment Q (Stone, IAEA, INDC(NDS)-0833, 2021). A site's number counts its element's sites in the structure's order.", "Spin–orbit coupling is left out, which can move the gradients at and beside I. In our tests it moved some heavy elements' by next to nothing, and Bi's in Bi₂Se₃ by over half.", "The gradients are those of the magnetic state, whose order, uneven filling of the orbitals or slight distortion can give a site a gradient or an asymmetry that the structure's symmetry forbids. Where it makes a site's atoms differ, the largest is given. An NQR line leaves out the hyperfine field of that order, which would split it.", "Our tests had no ²H. Where water or a CH₃, NH₃ or NH₄ group turns, a measured coupling is an average, and can be far smaller.", "The remaining notes are on the crystal's structure and ground state.", "r²SCAN binds monovalent Cu in oxides too weakly against divalent Cu and the metal, by about 0.1 eV for each Cu atom in our test against measurement. So it makes Cu₂O unstable against CuO and Cu, though the real one is stable. r²SCAN binds monovalent Cu in halides too weakly against divalent Cu and the metal, by 0.3 to 0.5 eV for each Cu atom in our tests against measurement. So it makes the real CuCl, CuBr and CuI unstable, and halides with less Cu too stable.", "Without a U, the gap in r²SCAN+rVV10 of a compound with moments on an open d shell can be several times too narrow.", "With spin–orbit coupling a gap in r²SCAN+rVV10 is usually too narrow, so it needn't be nearer the real one than the gap without.", "r²SCAN+rVV10 can choose the wrong magnetic order, or give one to a crystal that really has none."], "caution": "Some of these results are doubtful; see the notes after them.", "values": {"sites": {"Cu": {"Vzz_1e21_V_per_m2": -16.0, "asymmetry": 0.02, "Vzz_axis": "towards a neighbouring O", "isotope": "63Cu", "quadrupole_coupling_size_MHz": 85.2, "highest_NQR_line_MHz": 42.6}, "H1": {"Vzz_1e21_V_per_m2": 2.9, "asymmetry": 0.05, "isotope": "2H", "quadrupole_coupling_size_MHz": 0.2, "highest_NQR_line_MHz": 0.153}, "H2": {"Vzz_1e21_V_per_m2": 2.84, "asymmetry": 0.07, "isotope": "2H", "quadrupole_coupling_size_MHz": 0.196, "highest_NQR_line_MHz": 0.151}, "H3": {"Vzz_1e21_V_per_m2": 2.81, "asymmetry": 0.06, "isotope": "2H", "quadrupole_coupling_size_MHz": 0.194, "highest_NQR_line_MHz": 0.148}, "H4": {"Vzz_1e21_V_per_m2": 2.82, "asymmetry": 0.08, "isotope": "2H", "quadrupole_coupling_size_MHz": 0.195, "highest_NQR_line_MHz": 0.15}, "H5": {"Vzz_1e21_V_per_m2": 2.84, "asymmetry": 0.06, "isotope": "2H", "quadrupole_coupling_size_MHz": 0.196, "highest_NQR_line_MHz": 0.15}, "H6": {"Vzz_1e21_V_per_m2": 2.9, "asymmetry": 0.05, "isotope": "2H", "quadrupole_coupling_size_MHz": 0.201, "highest_NQR_line_MHz": 0.153}, "H7": {"Vzz_1e21_V_per_m2": 2.92, "asymmetry": 0.07, "isotope": "2H", "quadrupole_coupling_size_MHz": 0.202, "highest_NQR_line_MHz": 0.155}, "H8": {"Vzz_1e21_V_per_m2": 4.01, "asymmetry": 0.11, "isotope": "2H", "quadrupole_coupling_size_MHz": 0.277, "highest_NQR_line_MHz": 0.215}, "H9": {"Vzz_1e21_V_per_m2": 2.85, "asymmetry": 0.04, "isotope": "2H", "quadrupole_coupling_size_MHz": 0.197, "highest_NQR_line_MHz": 0.15}, "H10": {"Vzz_1e21_V_per_m2": 3.76, "asymmetry": 0.12, "isotope": "2H", "quadrupole_coupling_size_MHz": 0.26, "highest_NQR_line_MHz": 0.202}, "C1": {"Vzz_1e21_V_per_m2": -2.94, "asymmetry": 0.18}, "C2": {"Vzz_1e21_V_per_m2": 3.47, "asymmetry": 0.49}, "C3": {"Vzz_1e21_V_per_m2": 1.61, "asymmetry": 0.66}, "C4": {"Vzz_1e21_V_per_m2": 2.78, "asymmetry": 0.28}, "C5": {"Vzz_1e21_V_per_m2": 3.44, "asymmetry": 0.47}, "C6": {"Vzz_1e21_V_per_m2": 3.39, "asymmetry": 0.26}, "C7": {"Vzz_1e21_V_per_m2": 3.16, "asymmetry": 0.27}, "C8": {"Vzz_1e21_V_per_m2": 3.41, "asymmetry": 0.09}, "C9": {"Vzz_1e21_V_per_m2": 3.25, "asymmetry": 0.02}, "C10": {"Vzz_1e21_V_per_m2": 3.06, "asymmetry": 0.09}, "C11": {"Vzz_1e21_V_per_m2": 1.63, "asymmetry": 0.73}, "C12": {"Vzz_1e21_V_per_m2": 2.81, "asymmetry": 0.31}, "C13": {"Vzz_1e21_V_per_m2": 3.45, "asymmetry": 0.08}, "C14": {"Vzz_1e21_V_per_m2": -3.01, "asymmetry": 0.26}, "O1": {"Vzz_1e21_V_per_m2": 10.7, "asymmetry": 0.87, "isotope": "17O", "quadrupole_coupling_size_MHz": 6.61, "highest_NQR_line_MHz": 1.79}, "O2": {"Vzz_1e21_V_per_m2": -10.3, "asymmetry": 0.94, "isotope": "17O", "quadrupole_coupling_size_MHz": 6.4, "highest_NQR_line_MHz": 1.71}, "O3": {"Vzz_1e21_V_per_m2": 10.7, "asymmetry": 0.7, "isotope": "17O", "quadrupole_coupling_size_MHz": 6.62, "highest_NQR_line_MHz": 1.84}, "O4": {"Vzz_1e21_V_per_m2": 10.2, "asymmetry": 0.88, "isotope": "17O", "quadrupole_coupling_size_MHz": 6.34, "highest_NQR_line_MHz": 1.71}, "O5": {"Vzz_1e21_V_per_m2": -14.7, "asymmetry": 0.73, "isotope": "17O", "quadrupole_coupling_size_MHz": 9.13, "highest_NQR_line_MHz": 2.52}, "I1": {"Vzz_1e21_V_per_m2": 116, "asymmetry": 0.2, "isotope": "127I", "quadrupole_coupling_size_MHz": 1923, "highest_NQR_line_MHz": 572}, "I2": {"Vzz_1e21_V_per_m2": 112, "asymmetry": 0.15, "isotope": "127I", "quadrupole_coupling_size_MHz": 1865, "highest_NQR_line_MHz": 557}}}, "structure": {"cell": {"a": 7.269, "b": 10.598, "c": 10.816, "alpha": 84.48, "beta": 72.93, "gamma": 78.06}, "sites": [["Cu", "2i", 0.1524, 0.4697, 0.0377], ["H", "2i", 0.0599, 0.4605, 0.5797], ["H", "2i", 0.0911, 0.091, 0.6585], ["H", "2i", 0.207, 0.3822, 0.356], ["H", "2i", 0.2541, 0.7674, 0.5502], ["H", "2i", 0.2979, 0.8463, 0.0219], ["H", "2i", 0.3148, 0.1694, 0.7523], ["H", "2i", 0.4113, 0.0517, 0.9391], ["H", "2i", 0.4268, 0.4806, 0.1559], ["H", "2i", 0.4499, 0.7373, 0.7063], ["H", "2i", 0.4642, 0.626, 0.939], ["C", "2i", 0.0598, 0.9277, 0.7914], ["C", "2i", 0.0678, 0.7285, 0.9457], ["C", "2i", 0.1222, 0.8552, 0.8924], ["C", "2i", 0.1336, 0.0386, 0.7398], ["C", "2i", 0.2069, 0.4407, 0.7726], ["C", "2i", 0.2108, 0.4116, 0.5487], ["C", "2i", 0.2512, 0.9015, 0.9432], ["C", "2i", 0.26, 0.0826, 0.7928], ["C", "2i", 0.2923, 0.3667, 0.4249], ["C", "2i", 0.3163, 0.0153, 0.8963], ["C", "2i", 0.3175, 0.3949, 0.6399], ["C", "2i", 0.4047, 0.7168, 0.5225], ["C", "2i", 0.4851, 0.3005, 0.3897], ["C", "2i", 0.4863, 0.669, 0.3989], ["O", "2i", 0.0247, 0.4814, 0.7925], ["O", "2i", 0.0888, 0.2965, 0.0639], ["O", "2i", 0.188, 0.652, 0.9966], ["O", "2i", 0.2984, 0.4338, 0.8568], ["O", "2i", 0.405, 0.411, 0.1131], ["I", "2i", 0.1416, 0.1183, 0.2948], ["I", "2i", 0.2928, 0.7039, 0.2826]], "relaxed_in": "r²SCAN+rVV10", "starting_structure": "a measured one from the Crystallography Open Database"}, "ground_state": {"method": "r²SCAN+rVV10", "program": "dft", "energy_above_hull_meV_per_atom": 245, "magnetic_order": "antiferromagnetic"}, "notes_on_the_results": {"notes": ["By Löwdin's projections, Cu's d orbitals hold 9.28 electrons, and dxy + dx²−y² − (dxz + dyz)/2 − dz² is −0.60, with z along the axis of Vzz. These counts move charge from anions to cations, so they compare only between sites with like neighbours, and to about 0.03 electron. A positive imbalance makes Vzz more positive, but uneven p orbitals, which aren't counted, often outweigh it.", "Where the asymmetry is near 1, Vzz's sign and axis say little.", "The remaining notes are on the crystal's structure and ground state.", "The ground state's band edges weren't searched for again with spin–orbit coupling, so its gap with that may be too wide."]}, "run_times": {"this_property": ["r²SCAN+rVV10 single point with electric field gradients (64 atoms, 60 k-points, spin-polarised): 6.2 min on 16 vCPUs (Intel Xeon).", "r²SCAN+rVV10 single point (64 atoms, 60 k-points, spin-polarised): 6.8 min on 16 vCPUs (Intel Xeon).", "Together these used 3.5 vCPU-hours."]}}